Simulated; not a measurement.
{"formula": "Hf2N2S", "space_group": "P-3m1", "property": "point defect", "of": {"defect": "Hf vacancy"}, "method": {"name": "r²SCAN supercell at one k-point, searched from several starting structures in PBEsol, corrected for its size, and set against HSE06's band edges", "program": "VASP 6.6.1, with our DFT code for the band edges and the permittivity, and pydefect 0.10.1 for the correction"}, "notes": ["Charges from +2 to −4 were calculated, in a supercell of 60 atoms whose images lie 9.6 Å apart. There, at one mean-value k-point, away from Γ, VASP relaxed 38 defect structures with PBEsol, and then, with r²SCAN, the best at each charge that the defect held. A relaxation stops, often at its first step in the second functional, once it is predicted to gain under 4 meV more in the first or 8 meV in the second, and that gain is counted. One that runs out of steps may have up to 50 meV left. The size correction (after Kumagai and Oba) uses a static permittivity of 21 to 25 by axis.", "At a charge of −2 or above, the vacancy's holes can bond the anions around it in many ways. So further starting structures brought those anions together, or moved one towards the empty site. The most promising new structures, if any, were also relaxed in r²SCAN, and count where it finds them clearly lower. A still lower one isn't ruled out.", "N₂ is taken as no richer than at 1000 K and 1 bar, and all else is at 0 K.", "The remaining notes are on the crystal's structure and ground state.", "A real form can lie above another if it is made at high pressure or temperature. DFT can also misrank two forms, as r²SCAN puts rutile above anatase, and hcp Co above bcc.", "The gap in r²SCAN is typically 20 to 30% too narrow, by our tests."], "caution": "Some of these results are doubtful; see the notes after them.", "structure": {"cell": {"a": 3.579, "c": 6.418}, "sites": [["Hf", "2d", "1/3", "2/3", 0.2966], ["N", "2d", "1/3", "2/3", 0.6342], ["S", "1a", 0, 0, 0]], "relaxed_in": "r²SCAN", "starting_structure": "a calculated one from the Materials Project"}, "values": {"host_band_gap_eV": 1.76, "stable_charges": null, "transition_levels": [{"charges": "-2/-3", "above_valence_band_eV": null, "below_conduction_band_eV": null}, {"charges": "-3/-4", "above_valence_band_eV": 0.82, "below_conduction_band_eV": 0.94}], "formation_energy_with_fermi_level_at_valence_band_top_eV": {"+2": 5.09, "-2": null, "-3": 8.32, "-4": 9.15}, "formation_energy_with_fermi_level_in_mid_gap_eV": 5.62, "growth_for_these_energies": {"favours_the_defect": "most", "chemical_potentials_from_elements_at_0_K_eV": {"Hf": -3.43}, "in_equilibrium_with": ["N₂ gas at 1000 K and 1 bar", "solid HfS₂ from the Materials Project"]}, "opposite_growth": {"chemical_potentials_from_elements_at_0_K_eV": {"Hf": -1.14}, "in_equilibrium_with": ["solid HfN from OQMD", "solid HfS from the Materials Project"], "adds_to_formation_energy_eV": 2.28}, "unpaired_electrons": {"-3": 1, "-4": 0}, "capture_of_a_carrier": {"charge_before": -3, "captures": "electron", "zero_phonon_line_eV": 0.94, "relaxation_energy_eV": 0.61, "mean_phonon_energy_meV": 43, "huang_rhys_factor": 14.1, "classical_barrier_to_nonradiative_capture_eV": 0.05, "emission_peak_if_radiative_eV": null, "emission_width_at_300_K_eV": null}}, "ground_state": {"method": "r²SCAN", "program": "our DFT code", "energy_above_hull_meV_per_atom": 15, "magnetic_order": "none"}, "notes_on_the_results": {"notes": ["Aligned by the mean electrostatic potential, HSE06's valence-band top lies 0.36 eV below r²SCAN's, and its conduction-band bottom 0.21 eV above r²SCAN's, whose gap is 1.20 eV with the supercell's settings. These values leave out spin–orbit coupling, which hardly changes the ground state's gap. Unless it is said below, a deep level stays put while those edges move, so its depth changes by that edge's shift.", "The level (−2/−3) isn't given: a further hole may well be held like the one before it, but this method can't show how deeply. Whatever that state's energy, the charges −1 and −3 cross 0.15 eV above the valence-band top and 1.61 eV below the conduction-band bottom.", "At a charge of −4, its 4 nearest N (at first 2.11 to 2.17 Å away) move about 0.2 Å outwards. At a charge of −3, with one unpaired electron and 60% of the atoms' spin on one N, its 4 nearest N (at first 2.11 to 2.17 Å away) move about 0.15 Å outwards. At a charge of +2, one S atom nearby moves 3.0 Å, into the empty site, and then has 3 N at 1.68 Å.", "At a charge of 0 it or the atoms near it can rearrange, but the best such structure that was found misses being stable by 0.15 eV where it comes nearest: one S atom nearby moves 1.8 Å towards the site, and then has 2 N at 1.73 Å.", "At a charge of −3 the defect can capture an electron from the conduction-band bottom, which frees 0.94 eV. The atoms then move, by 2.3 amu^½ Å in mass-weighted distance, and give 0.61 eV to phonons, so the emission peaks at 0.33 eV. Of that relaxation, 0.12 eV is the correction for the cell's size, mostly for the ions' polarisation beyond it. The motion and its forces are only those within the cell. By the forces that set off that motion, the phonons' mean energy is 43 meV, and so the Huang–Rhys factor is 14. That makes the band 0.38 eV wide at half its height in the cold, and 0.46 eV at 300 K. The two states' parabolas cross 0.05 eV up, which is the classical barrier to capture without light. Any error in HSE06's gap passes into these energies. Stiff modes rule the phonons' mean energy, so the Huang–Rhys factor is a lower bound. By these energies so much of what the capture frees goes to phonons that it would hardly give light, so its peak and width are only for information. In our tests in GaN, this method's emission peaks were 0.15 to 0.9 eV too low.", "These further numbers aren't settled. By r²SCAN's own states, at +2, +1, 0, −1, −2, −3 and −4, (−2/−3) lies 0.25 eV inside the valence band, and (+2/−3) lies 0.65 eV above the valence-band top.", "Whether a charge more positive than −2 is stable isn't known, since that turns on an energy that this method can't give.", "These numbers aren't settled, and are only for information. The charges that came out stable are +2, −3 and −4. With the Fermi level at the valence-band top, the formation energy came out at 6.30 eV at a charge of +1, 6.54 eV at 0, 8.02 eV at −1 and 8.22 eV or less at −2. A bound isn't a run's energy, but that of the next charge with a weakly bound carrier added. Counted from the valence-band top, the runs put the level (+2/−3) at 0.65 eV.", "The size correction reaches 2.3 eV, so the energy at a charge of −4 is less sure. At a charge of +2 it has in effect become S on Hf's site beside a vacancy of S. No barrier to that change was calculated, so a plain vacancy may persist, with other levels. Only the nearest neighbours are listed, so longer bonds may be left out.", "The remaining notes are on the crystal's structure and ground state.", "The crystal lies 15 meV per atom above another structure of this formula, one built by analogy with a form of Zr₂N₂S, in space group P6_3/mmc."], "on_the_method": {"known_error": "This sort of defect wasn't checked systematically, but donors' levels deeper than 0.1 eV were 0.4 eV from measured ones on average, and anion vacancies' 0.6 eV; formation energies were 0.5 eV off for Schottky and Frenkel pairs, nearly all in halides, and a like calculation of neutral oxygen vacancies was 0.8 eV off."}}, "run_times": {"this_property": ["Our DFT code, r²SCAN single point (5 atoms, 196 k-points): 5 s on 4 vCPUs (AMD EPYC).", "Our DFT code, HSE06 single point (5 atoms, 243 k-points): 13 s on 16 vCPUs (AMD EPYC).", "Our DFT code, r²SCAN single point with band energies (5 atoms, 320 k-points, bands at 4 k-points): 5 s on 4 vCPUs (AMD EPYC).", "Our DFT code, r²SCAN DFPT Γ-point phonons, permittivity and Born charges with their ground state (5 atoms, 243 k-points, further k-points of its own for the field's response): 32 s on 4 vCPUs (AMD EPYC).", "pydefect, finite-size charge corrections, 43 runs: 2 to 6 s each on 4 vCPUs (AMD EPYC), summing to 1.9 min.", "Its runs, timed or not, include those on the perfect crystal, and any on an element, but not those behind its hull of competing phases."]}}